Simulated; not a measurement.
{"fragment": "Co(EtCp)2", "formula": "CoC14H18", "abbreviations": {"EtCp": "ethylcyclopentadienyl, C7H9"}, "face": "CoSi₂(111)", "about": "Part of a network of reactions for the thermal atomic layer deposition of CoSi2 on itself. The slab was cut from the crystal at rev-vdW-DF2's lattice (a = 5.349 Å), and is 10.7 Å thick, with its lowest 50% of atoms held and Si outermost. In rev-vdW-DF2 it had the lowest surface energy of 18 endings of 9 low-index faces that aren't polar, each in its smallest cell, at chemical potentials midway between those of the film's equilibria with its two neighbouring solids. In rev-vdW-DF2's tests of this slab with Cl, CO and an adatom, a finer k-mesh than the energies' moved an energy of adsorption by up to 0.02 eV (1.6%), a wider cell (where the site was the same) by 0.01 eV (1.2%), and more held layers by 0.09 eV (7.5%), where the percentages are of those energies' mean size.", "method": "Plane-wave PAW DFT. rev-vdW-DF2 made the structures and vibrations, from starts that learned potentials proposed, and r²SCAN+rVV10, optB88-vdW and RPBE are single points on those structures. optB88-vdW is close kin to rev-vdW-DF2, so their agreement shows little, and RPBE has no dispersion, so it binds large fragments too weakly. A star marks what is adsorbed. Each fragment is alone in its cell on a clean face, where a film that grows is crowded and rough. Energies are electronic, with no zero-point energy unless they say so. The slab is Co48Si96, with its lowest 72 atoms held, in a cell of 1.49 nm² by 30 Å, with a dipole correction. Its k-mesh is 2×2 shifted for structures and 3×3 shifted for energies, which are extrapolated from a Gaussian smearing of 0.2 eV. Each energy had a search for lower electronic states. rev-vdW-DF2's also tested for a magnet, and the other methods have spin only where it found one. Free molecules and solids were relaxed in rev-vdW-DF2 too, in cells and meshes of their own, and each method has one cutoff for them and the slab. Atoms count as bonded within 1.22 times the sum of their covalent radii plus 0.1 Å, and hollows of different stacking aren't told apart. Wavenumbers are with the slab held still, so by the reduced mass the stretch of a bond to one of its atoms is too low, by up to about half where that atom is much the lighter.", "search": "The learned potential PET-MAD relaxed 112 starts, which were made by bringing the free molecule down onto the face, so a form that lies behind a barrier isn't among them. It then tried 96 changes to the lowest. Another learned potential relaxed 144 more starts. DFT relaxed 4 of the proposed structures. Its metal stayed off the slab. ", "known_errors": ["Against 9 binding energies of H, O and small molecules on Ru, Rh and Ir, derived from measurements, the mean absolute error was 0.33 eV (29% of the mean size) in rev-vdW-DF2, 0.49 (43%) in r²SCAN+rVV10, 0.33 (29%) in optB88-vdW and 0.29 (25%) in RPBE. In rev-vdW-DF2, all of them were too strong. RPBE's error is mostly that of NH₃ and two alkanes, which it binds too weakly or not at all. In rev-vdW-DF2, 7 differences between them of over 0.2 eV (0.61 on average) were 25% off, and 100% had the right sign. So rev-vdW-DF2 missed our pass mark (0.2 eV and 25%, with differences under 50% off and 85% right in sign). Trends between faces are barely tested. No measured case had a halogen, a precursor or a large ligand, or was on Mo or a compound.", "In all 26 whole reactions that were checked against tabulated enthalpies (of metal halides, carbonyls and RuO₄), all four methods put the way from the gaseous precursor to the film too far uphill, by a mean 1.6 to 1.9 eV a molecule (47% to 57% of the mean size). Their spread doesn't show this error, and how it's shared among the steps is unknown.", "A random 75 early fragments were searched again, about three times as hard and from another seed. In rev-vdW-DF2 that found a state over 0.1 eV lower (3% of a mean formation energy) in 6 of them, by at most 0.8 eV. The larger ones among them had had about 50 to 65 starts on PET-MAD, where later ones have 112."], "adsorption_energy_eV": {"reaction": "Co(EtCp)2(g) → Co(EtCp)2*", "unpaired_electrons_in_the_gas": 1, "rev-vdW-DF2": -1.85, "r²SCAN+rVV10": -1.96, "optB88-vdW": -1.95, "RPBE": -0.57, "range": "1.39 eV, 88% of their mean size (0.11 eV without RPBE)", "signs": "agree"}, "formation_energy_eV": {"reaction": "Co(solid) + 14 CH4(g) → Co(EtCp)2* + 19 H2(g)", "rev-vdW-DF2": 12.69, "r²SCAN+rVV10": 14.35, "optB88-vdW": 12.54, "RPBE": 15.99, "range": "3.45 eV, 25% of their mean size (1.81 eV without RPBE)", "signs": "agree"}, "desorption": {"about": "Whole, by detailed balance with an ideal gas, assuming that every collision sticks with no barrier, on 15 sites a nm². It may react sooner. The adsorbate's atoms vibrate harmonically on a rigid slab, with imaginary modes and those under 50 cm⁻¹ raised to that, which understates the entropy of what is loosely bound.", "°C": [200, 300, 400], "rev-vdW-DF2_zero_point_change_on_adsorbing_eV": 0.1, "free_energy_of_adsorption_at_10_Pa_eV": {"rev-vdW-DF2": [-0.26, 0.05, 0.36], "r²SCAN+rVV10": [-0.37, -0.06, 0.25], "optB88-vdW": [-0.36, -0.05, 0.26]}, "log10_rate_constant_per_s": {"rev-vdW-DF2": [1.0, 4.1, 6.3], "r²SCAN+rVV10": [-0.2, 3.2, 5.5], "optB88-vdW": [-0.1, 3.3, 5.6], "range": [1.2, 0.9, 0.8]}, "unbound_at_this_structure_or_too_weakly_bound_for_a_rate_in": ["RPBE"]}, "in_rev-vdW-DF2": {"bonded": "no bond to the slab", "bonds_to_the_slab_Å": "none, and the nearest contact is 2.82 Å", "own_bonds_Å": {"C2–C6": 1.54, "Co1–C9": 2.07, "C6–C9": 1.49, "Co1–C10": 2.04, "C9–C10": 1.44, "Co1–C12": 2.03, "C10–C12": 1.43, "Co1–C14": 2.04, "C12–C14": 1.43, "Co1–C16": 2.06, "C9–C16": 1.44, "C14–C16": 1.43, "C18–C22": 1.54, "Co1–C25": 2.06, "C22–C25": 1.49, "Co1–C26": 2.04, "C25–C26": 1.44, "Co1–C28": 2.03, "C26–C28": 1.43, "Co1–C30": 2.04, "C28–C30": 1.43, "Co1–C32": 2.06, "C25–C32": 1.44, "C30–C32": 1.43}, "bader_charge_e": 0.62, "bader_charges_e": {"Co1": 0.71, "C2": 0.02, "C6": 0.07, "C9": -0.07, "C10": -0.11, "C12": -0.1, "C14": -0.09, "C16": -0.1, "C18": 0.02, "C22": 0.07, "C25": -0.07, "C26": -0.11, "C28": -0.1, "C30": -0.09, "C32": -0.1}, "work_function_eV": {"clean": 5.15, "with_it": 3.06}, "largest_move_of_a_slab_atom_Å": 0.05, "wavenumbers_cm-1": "27 30 40 51 64 68 72 90 111 113 127 170 194 208 208 237 258 319 333 355 377 436 450 459 496 527 576 591 592 647 670 769 779 813 815 824 833 834 849 865 877 889 889 909 911 957 961 1006 1010 1026 1026 1027 1030 1032 1037 1043 1047 1193 1198 1220 1223 1243 1249 1286 1295 1334 1346 1348 1356 1363 1366 1386 1388 1420 1430 1437 1438 1442 1442 1463 1463 2925 2928 2936 2938 2963 2968 3004 3005 3017 3017 3102 3104 3124 3124 3128 3129 3144 3145", "poses_and_their_eV_above_it_on_the_structures_mesh": [["no bond to the slab", 0.0], ["no bond to the slab", 0.07], ["no bond to the slab", 0.19]], "structure_Å": "Co1 0.00 0.00 4.21; C2 3.10 3.23 3.57; H3 2.58 3.68 2.71; H4 4.18 3.29 3.36; H5 2.88 3.83 4.46; C6 2.68 1.76 3.75; H7 2.94 1.20 2.84; H8 3.23 1.31 4.59; C9 1.21 1.66 4.00; C10 0.54 1.65 5.27; H11 1.03 1.63 6.24; C12 -0.87 1.63 5.04; H13 -1.64 1.59 5.81; C14 -1.09 1.63 3.63; H15 -2.05 1.58 3.11; C16 0.19 1.65 2.99; H17 0.37 1.60 1.92; C18 3.11 -3.22 3.59; H19 2.59 -3.68 2.74; H20 4.19 -3.28 3.39; H21 2.90 -3.82 4.49; C22 2.68 -1.76 3.77; H23 2.94 -1.20 2.86; H24 3.23 -1.30 4.61; C25 1.21 -1.66 4.01; C26 0.53 -1.64 5.28; H27 1.02 -1.62 6.25; C28 -0.88 -1.63 5.04; H29 -1.65 -1.58 5.81; C30 -1.09 -1.63 3.63; H31 -2.04 -1.59 3.10; C32 0.19 -1.65 3.00; H33 0.38 -1.61 1.93"}, "run_times": ["a search for a fragment's poses with the learned potential PET-MAD (177 atoms): 1,733 s on 16 vCPUs (AMD EPYC).", "relaxations with a learned potential, and not DFT (177 atoms): 39 s on one shared H100.", "rev-vdW-DF2 relaxation of a slab, 5 runs (144 to 177 atoms): 66 to 394 s each on 16 vCPUs (AMD EPYC).", "rev-vdW-DF2 single point on a slab, with a search for lower electronic states, 3 runs (144 to 177 atoms): 41 to 869 s each on 16 vCPUs (AMD EPYC).", "r²SCAN+rVV10 single point on a slab, with a search for lower electronic states, 2 runs (144 to 177 atoms): 256 to 310 s each on 16 vCPUs (AMD EPYC).", "optB88-vdW single point on a slab, with a search for lower electronic states, 2 runs (144 to 177 atoms): 76 to 98 s each on 16 vCPUs (AMD EPYC).", "RPBE single point on a slab, with a search for lower electronic states, 2 runs (144 to 177 atoms): 65 to 76 s each on 16 vCPUs (AMD EPYC).", "rev-vdW-DF2 force constants of an adsorbate by finite differences in the DFT code, 6 runs (177 atoms): 910 to 3,547 s each on 16 vCPUs (AMD EPYC, Intel Xeon)."]}